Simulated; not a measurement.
{"formula": "Fe5RuAl6", "space_group": "P2/m", "property": "magnetic moments under pressure", "method": {"name": "r²SCAN, from cells of slightly less and more volume with the shape and atoms relaxed, at 0 K", "program": "dft", "known_error": "In our tests of r²SCAN on three strongly magnetic metals, the net moment's fall with pressure was within 12% of the measured one in two of them, but three times too small in YFe₂, and in 29 crystals whose d ln m/d ln V was 1 or more, another meta-GGA found no magnetic order in half, and typically differed by a factor of two in the rest."}, "notes": ["The remaining notes are on the crystal's structure and ground state.", "r²SCAN puts the magnetic metals Cr, Fe and Co too low in energy beside many of their compounds, so one that has been made can seem unstable, most of all where that element is among its competing phases.", "r²SCAN can give a metal moments that are too large, or that the real one lacks, and can choose the wrong order."], "structure": {"cell": {"a": 4.072, "b": 5.957, "c": 6.371, "beta": 104.43}, "sites": [["Fe", "1a", 0, 0, 0], ["Fe", "2m", 0.3596, 0, 0.6479], ["Fe", "2n", 0.3603, 0.5, 0.6492], ["Ru", "1b", 0, 0.5, 0], ["Al", "2j", 0.5, 0.2405, 0], ["Al", "4o", 0.131, 0.2451, 0.3194]], "relaxed_in": "r²SCAN", "starting_structure": "a calculated one from the Alexandria database"}, "values": {"log_moment_slope_with_log_volume": 2.26, "hydrostatic_bulk_modulus_GPa": 142}, "ground_state": {"method": "r²SCAN", "program": "dft", "energy_above_hull_meV_per_atom": 81, "magnetic_order": "antiferromagnetic"}, "notes_on_the_results": {"notes": ["With 2% less and more volume (steps of 0.02 in ln V), and the shape and atoms relaxed, in the same magnetic order, the pressure changes by +3.02 and −2.67 GPa, which is a bulk modulus of 142 GPa. Each 1% of volume changes a by 0.35%, b by 0.28% and c by 0.33%, and the angles too.", "The integral of the spin density's size, which is 0.85 μB per atom, changes by −4.25% when squeezed and by +4.80% when stretched, so d ln m/d ln V is 2.26."]}, "run_times": {"this_property": ["r²SCAN relaxation in a fixed cell, 7 runs (24 atoms, 294 k-points, spin-polarised): from 54 s (4 steps) to 2.0 min (5 steps) on 16 vCPUs (AMD EPYC), summing to 8.2 min."]}}